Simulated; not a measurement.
{"formula": "In2USnO8", "space_group": "Cmmm", "property": "refractive index and optical absorption", "method": {"name": "r²SCAN by independent particles, moved to HSE06's gap, without excitons, local fields, phonons or spin–orbit coupling", "program": "dft", "known_error": "In our tests on 54 crystals with direct gaps over 1.2 eV, it missed the refractive index measured below the gap by 3% on average, while Abbe numbers were about a quarter too high, and absorption near the edge was often only half the measured."}, "notes": ["The onsets share the error of HSE06's gap. In our three tests on gaps that end in an empty f level, HSE06 without spin–orbit coupling lay 0 to 1.1 eV above the measured optical gap.", "The remaining notes are on the crystal's structure and ground state.", "Where empty 5f levels set the gap, that in r²SCAN can be far narrower than a hybrid functional's, and we haven't tested it against measurement.", "With spin–orbit coupling a gap in r²SCAN is usually too narrow, so it needn't be nearer the real one than the gap without."], "caution": "Some of these results are doubtful; see the notes after them.", "structure": {"cell": {"a": 6.782, "b": 6.997, "c": 6.653}, "sites": [["In", "4k", 0, 0, 0.2596], ["U", "2b", 0.5, 0, 0], ["Sn", "2c", 0.5, 0, 0.5], ["O", "4g", 0.1989, 0, 0], ["O", "4h", 0.2054, 0, 0.5], ["O", "8n", 0, 0.3116, 0.2488]], "relaxed_in": "r²SCAN", "starting_structure": "a calculated one from the Alexandria database"}, "values": {"refractive_index_at_long_wavelengths": 2.05, "electronic_permittivity": 4.18, "refractive_index_at_589_nm": 2.1, "refractive_index_at_589_nm_by_polarisation": {"along a": 2.12, "along b": 2.0, "along c": 2.18}, "birefringence_at_long_wavelengths": 0.162, "birefringence_at_589_nm": 0.175, "abbe_number": 26, "onset_of_direct_absorption_at_1_per_μm_eV": 3.7, "onset_above_band_gap_eV": 0.12, "onset_of_direct_absorption_at_10_per_μm_eV": 4.38, "direct_absorption_at_589_nm_per_μm": 0, "efficiency_of_an_ideal_solar_cell_0.5_μm_thick_by_direct_absorption_percent": 0.5}, "ground_state": {"method": "r²SCAN", "program": "dft", "energy_above_hull_meV_per_atom": 34, "magnetic_order": "none"}, "notes_on_the_results": {"notes": ["Every transition is moved up by 1.58 eV, which makes the least direct gap 3.64 eV, as in HSE06. The band gap in HSE06 is 3.58 eV, and without phonons nothing is absorbed between the two.", "The transition across r²SCAN's least direct gap, at Γ, is weak: its Kane energy 2|p|²/m is 0.04 eV, as a mean over polarisations (0.00 along a, 0.12 along b and 0.00 along c). The first transition at that point whose mean Kane energy is 1 eV or more lies 2.93 eV higher.", "Some polarisation reaches 1 per μm at 3.64 eV, and at 4.28 eV all of them do, a spread of 0.64 eV. By axis, it is first reached at 4.19 eV along a, 3.64 eV along b and 3.74 eV along c. In between, the strongest absorption falls back to 0.92 per μm, at 4.18 eV.", "Up to 11 eV, the mean ε₂, smoothed by 0.1 eV, has peaks of 3.2 at 5.0 eV and 4.3 at 7.5 eV.", "With an empty 5f shell, the real absorption can begin far under HSE06's gap. UO₃'s begins about 1 eV under it (Wei et al., Chem. Sci. 16, 6744, 2025), and uranyl salts absorb from 2.5 eV (Skrodzki et al., Sci. Rep. 8, 11629, 2018), though our HSE06 gives UO₂F₂ a gap of 5.0 eV. If p, d or f levels of uranium form a band edge, spin–orbit coupling mixes them, which can brighten a weak or forbidden transition, though not one that parity forbids, and can shrink the spread between polarisations. r²SCAN misplaces the f levels of uranium, so the transitions from or to them are unreliable.", "Spin–orbit coupling, which is left out, narrows the least direct gap by 0.23 eV, and may move the onsets by as much."]}, "run_times": {"this_property": ["HSE06 single point with band energies (12 atoms, 64 k-points, bands at 4 k-points): 71 s on 16 vCPUs (Intel Xeon).", "r²SCAN single point with independent-particle optics (12 atoms, 96 k-points, 48-point k-mesh for the optics, 99 bands, k·p interpolation between the k-points): 32 s on 4 vCPUs (Intel Xeon).", "r²SCAN single point with independent-particle optics (12 atoms, 96 k-points, 1 k-point for the optics, 30 empty bands): 12 s on 4 vCPUs (Intel Xeon).", "Together these used 22 vCPU-minutes."]}}